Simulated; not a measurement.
{"formula": "Tl3Ce2MnS6", "space_group": "C2/m", "property": "Bader charges", "method": {"name": "r²SCAN+rVV10, with Bader's analysis of the density", "program": "our DFT code", "known_error": "In our tests on over 100 crystals, our DFT code's and VASP's mean charges of an element differed by 0.01 e in the median, and by about 0.3 e at most, in perchlorates, where our DFT code's match a calculation with all the electrons."}, "notes": ["A Bader charge is not an oxidation state: in a salt it's usually smaller, and in an alloy it also counts how the atoms share the space.", "Our own script averages the atoms' charges, and gives any maximum of the density on a bond between two like atoms of a non-metal or metalloid to those atoms.", "Electrons between the atoms, as in an electride, count as an atom's unless the density has a maximum there.", "The values leave out spin–orbit coupling.", "The remaining notes are on the crystal's structure and ground state.", "r²SCAN leaves the 4f electron of trivalent Ce at the Fermi level, which can make an insulator a metal. A partly filled 4f shell has several states in r²SCAN, and a calculation can end in one that is up to 0.1 eV per atom above the lowest.", "Without a U, r²SCAN+rVV10 can turn an insulating sulfide or selenide with moments into a metal, as r²SCAN did GaV₄S₈ in our tests, though most such metals had no gap in HSE06 either.", "r²SCAN+rVV10 can give a metal moments that are too large, or that the real one lacks, and can choose the wrong order."], "caution": "The crystal's structure or ground state is in some doubt; see the notes after the results.", "values": {"mean_charges_e": {"Tl": 0.59, "Ce": 1.93, "Mn": 1.29, "S": -1.15}, "mean_basin_volumes_Å3": {"Tl": 29.5, "Ce": 19.1, "Mn": 12.4, "S": 28.1}}, "structure": {"cell": {"a": 6.922, "b": 11.965, "c": 7.784, "beta": 107.28}, "sites": [["Tl", "2a", 0, 0, 0], ["Tl", "4g", 0, 0.3318, 0], ["Ce", "4h", 0, 0.1666, 0.5], ["Mn", "2d", 0, 0.5, 0.5], ["S", "4i", 0.2455, 0, 0.7017], ["S", "8j", 0.2259, 0.3402, 0.6976]], "relaxed_in": "r²SCAN+rVV10", "starting_structure": "a calculated one from the Alexandria database"}, "ground_state": {"method": "r²SCAN+rVV10", "program": "our DFT code", "energy_above_hull_meV_per_atom": 38, "magnetic_order": "antiferromagnetic", "kind_of_order_is_decided_in_this_method": false}, "notes_on_the_results": {"notes": ["The remaining notes are on the crystal's structure and ground state.", "The magnetic order is undecided, since the lowest states are too close to rank with confidence.", "The ground state's Fermi level lies less than 0.1 eV above a gap of about 0.5 eV, with 2 electrons between them for every 24 atoms, and less than 0.1 eV below a gap of about 0.6 eV, with 2 holes between them for every 24 atoms."]}, "run_times": {"this_property": ["Our DFT code, r²SCAN+rVV10 single point with Bader charges (24 atoms, 180 k-points, spin-polarised): 9.1 min on 16 vCPUs (Intel Xeon)."]}}